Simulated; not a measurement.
{"formula": "Zr2N2S", "space_group": "P6_3/mmc", "property": "orbital make-up of the electronic states", "method": {"name": "r²SCAN, with Löwdin's projections of the states", "program": "our DFT code", "known_error": "In our tests on 61 crystals, our DFT code and VASP agreed within 0.05 eV on a centre and 1 point on a share nine times in ten, but another choice of orbitals often changes a share by 10 to 60% of itself, and typically moves a centre by 0.1 eV, or by 0.3 for an early metal's d and 0.7 for a metal's p."}, "notes": ["Our DFT code projects the states on free atoms' orbitals, made orthogonal by Löwdin's method, and our own script averages over energy, so counts and shares are approximate.", "A shell's centre is the mean energy of the middle 80% of its filled states, over all its element's atoms, and its marks are the means around their 10% and 90% points. Its count includes its share of the bonds, so a formally empty shell has one too.", "What a shell has below the lowest energy that is counted, as in the 2s bands of N, O and F, is left out, so its count can be short.", "Energies are from the valence-band top, and states are counted down to −12 eV. A shell may have gaps between its marks, so its centre is a mean and needn't be a level. Weight in a distant band can pull a mark far out, and the centre too.", "The shares of the highest filled and the lowest empty state are means over any states that are degenerate with them. Those within 0.3 eV can differ, since a flatter band nearby can outweigh that state.", "The rest of the states lies in shells that aren't named, such as most elements' outer s, or in no orbital, as between the atoms. Most metals' empty p shells aren't projected on, so their neighbours' counts and shares take in part of that weight."], "values": {"filled_shells": {"Zr 4d": {"electrons_per_atom": 2.1, "centre_eV": -3.73, "lower_mark_eV": -5.1, "upper_mark_eV": -1.8}, "N 2p": {"electrons_per_atom": 4.1, "centre_eV": -3.21, "lower_mark_eV": -4.9, "upper_mark_eV": -1.3}, "S 3p": {"electrons_per_atom": 4.8, "centre_eV": -3.07, "lower_mark_eV": -5.0, "upper_mark_eV": -1.3}}, "shares_within_0.3_eV_of_the_valence_band_top_percent": {"N 2p": 67, "S 3p": 24, "Zr 4d": 5, "the rest": 3}, "shares_within_0.3_eV_of_the_conduction_band_bottom_percent": {"Zr 4d": 89, "N 2p": 6, "the rest": 5}, "shares_of_the_highest_filled_state_percent": {"N 2p": 71, "S 3p": 24, "Zr 4d": 3, "the rest": 2}, "shares_of_the_lowest_empty_state_percent": {"Zr 4d": 90, "N 2p": 5, "the rest": 5}}, "structure": {"cell": {"a": 3.617, "c": 12.87}, "sites": [["Zr", "4f", "1/3", "2/3", 0.1021], ["N", "4f", "1/3", "2/3", 0.5677], ["S", "2b", 0, 0, 0.25]], "relaxed_in": "r²SCAN", "starting_structure": "a measured one from the Crystallography Open Database"}, "ground_state": {"method": "r²SCAN", "program": "our DFT code", "energy_above_hull_meV_per_atom": 0, "magnetic_order": "none"}, "notes_on_the_results": {"notes": ["The remaining notes are on the crystal's structure and ground state.", "At its size, the gap in r²SCAN is typically 20 to 40% too narrow, by our tests, and can be under half the real one."]}, "run_times": {"this_property": ["Our DFT code, r²SCAN single point with density of states (10 atoms, 192 k-points, 1,620-point k-mesh for the density of states): 4 s on 16 vCPUs (AMD EPYC)."]}}